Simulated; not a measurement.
{"formula": "SrSnTa2O7", "space_group": "I-4m2", "property": "piezoelectric response", "method": {"name": "r²SCAN, from the Berry phases and stresses of strained cells, the Born charges and the vibrations at Γ, at 0 K", "program": "dft", "known_error": "In our tests of r²SCAN on three crystals like wurtzite, d₃₃ was 2 to 20% from the measured one, and a soft crystal's coefficients, or those whose electrons' and atoms' parts largely cancel, can be much further off."}, "notes": ["The values leave out spin–orbit coupling."], "values": {"largest_longitudinal_e_C_per_m2": null, "largest_longitudinal_d_pC_per_N": null, "largest_shear_d_pC_per_N": null, "size_of_hydrostatic_d_pC_per_N": null, "largest_longitudinal_g_mV_m_per_N": null, "largest_thickness_coupling_k2_percent": null, "largest_shear_thickness_coupling_k2_percent": null, "largest_clamped_film_e31f_C_per_m2": null, "largest_harvesting_figure_GPa": null, "e_C_per_m2": null, "d_pC_per_N": null}, "structure": {"cell": {"a": 3.952, "c": 20.946}, "sites": [["Sr", "2a", 0, 0, 0], ["Sn", "2c", 0, 0.5, 0.25], ["Ta", "4e", 0, 0, 0.4007], ["O", "2b", 0, 0, 0.5], ["O", "4e", 0, 0, 0.3099], ["O", "4f", 0, 0.5, 0.0915], ["O", "4f", 0, 0.5, 0.5879]], "relaxed_in": "r²SCAN", "starting_structure": "a calculated one from the Alexandria database"}, "ground_state": {"method": "r²SCAN", "program": "dft", "energy_above_hull_meV_per_atom": 126, "magnetic_order": "none"}, "notes_on_the_results": {"notes": ["No reliable coefficients were found. A vibration at Γ is imaginary, at 63i cm⁻¹, so in r²SCAN the crystal would distort, unless zero-point motion or heat holds it. The response to a strain is given only at a minimum. That vibration's kinetic energy is 86% O. Moving the atoms along the vibration at 63i cm⁻¹ would lower the space group to Cm or C2, or further, depending on how its components are combined.", "The remaining notes are on the crystal's structure and ground state.", "At its size, the gap in r²SCAN is typically 20 to 40% too narrow, by our tests, and can be under half the real one."]}, "run_times": {"this_property": ["r²SCAN DFPT Γ-point phonons, permittivity and Born charges with their ground state (11 atoms, 100 k-points, further k-points of its own for the field's response): 43 s on 16 vCPUs (Intel Xeon)."]}}